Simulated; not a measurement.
{"reaction": "WO2HF → WO2 + HF", "what": "Reductive elimination of H–F from fluorohydridodioxotungsten, in the gas", "about": "Each species is calculated as one uncharged molecule in vacuum, in its lowest form found, whatever its form in a real solid, liquid or vapour. Molecules are chosen to fill series, and some have never been made.", "series": ["Reductive elimination of H–X from WO2HX, in the gas"], "method": {"program": "The DFT code, in Gaussian basis sets, with all electrons and scalar relativity (X2C).", "structures": "Shapes, conformers and spins were searched with the learned potential OrbMol-v2. The lowest few of each spin were then relaxed in PBE0-D3(BJ), which also gave the harmonic vibrations. That used x2c-TZVPPall on C and H, and the energies' basis on other atoms.", "energies": "Single points on those structures, each with a search for lower electronic states, in x2c-TZVPPall (quadruple zeta from K on) with added diffuse functions, and with no counterpoise correction. Open shells are unrestricted, and so is a singlet where that lowers it. Each species has the spin that is lowest in ωB97M-V, which is the main method. ωB97M(2) is a double hybrid. Its second-order term can fail badly for a partly filled d shell, above all in the first row.", "CCSD(T)": "On restricted Hartree–Fock orbitals, in x2c-TZVPPall, plus MP2's change on going to x2c-QZVPPall with added diffuse functions. Hf to Hg instead have cc-pwCVTZ-PP and cc-pwCVQZ-PP, with core potentials. The valence is correlated, with any shells just under it, and the rest is frozen. It isn't extrapolated to a complete basis.", "thermal_terms": "An ideal gas at 1 bar, of rigid rotors with PBE0-D3(BJ)'s unscaled harmonic vibrations. The entropy of modes under about 100 cm⁻¹ is damped by Grimme's formula. Only one conformer counts, so entropies and free energies of floppy molecules are rough. All the methods share these terms, and the spin–orbit shift.", "charges_and_bond_orders": "Intrinsic charges and spin populations come from the DFT code's own form of intrinsic atomic orbitals, and bond orders are Wiberg–Mayer indices in similar orbitals.", "spin_orbit_coupling": "Its shift is that of self-consistent two-component PBE0, in a triple-zeta basis with spin–orbit core potentials on heavy atoms. A light degenerate radical has its first-order lowering instead, and a free F, Cl or Br atom has its hydride's shift plus that lowering (an atom's from the DFT code's built-in PBE atom)."}, "check_against_measurements": "This reaction counts as unchecked, as the check had too few cases like it. On 16 measured enthalpies of reductive elimination (of H2, CH4, SiH4 or a halogen, mostly from groups 13 and 14), ωB97M-V is off by a mean of 11 kJ/mol (3.7%), and passes the marks that were set beforehand.", "check_of_the_search": "Of 139 random reactions that were searched again, with 2.5 times the effort and other random starts, 0 of 263 species and 2 of 32 saddles came out over 4 kJ/mol lower. The largest fall in a barrier was 41 kJ/mol (13%). The reaction enthalpies moved by a mean of 0.1 kJ/mol (0.04%). That leaves out 1 whose repeat hadn't ended.", "doubts": ["Some of these results are doubtful; see the notes after them."], "products_less_reactants": {"enthalpy_at_298_K_kJ_per_mol": {"ωB97M-V": 375.1, "PBE0-D3(BJ)": 373.9, "r²SCAN-D4": 390.2, "ωB97M(2)": 372.4, "CCSD(T)": 353.0}, "agreement": "The 5 values agree on its sign. They span 37 kJ/mol, or 10% of ωB97M-V's.", "its_parts_kJ_per_mol": {"ωB97M-V electronic energy": 375.7, "spin–orbit shift": -3.1, "PBE0-D3(BJ) zero-point energy": -2.6, "heating to 298 K": 5.0}, "PBE0-D3(BJ)_entropy_at_298_K_J_per_mol_K": 138, "ωB97M-V_Gibbs_energy_at_1_bar_kJ_per_mol": {"298 K": 334, "500 K": 306, "700 K": 279}, "D3(BJ)_dispersion's_part_of_PBE0's_value_kJ_per_mol": 3.3}, "barrier": {"path": "One step, in the reactant's spin, in which a hydrogen moves from the centre to the ligand, which leaves. No other mechanism was searched, and one may be faster.", "search": "It's the lowest found in 16 tries with the learned potential OrbMol-v2, refined in PBE0-D3(BJ). It was followed downhill to both sides in PBE0-D3(BJ) too.", "check_against_measurements": "This reaction counts as unchecked, as the check had too few cases like it. A check on 9 measured activation energies (of β-hydride elimination from alkyls of B, Al and Ga, and of the decay of SiH4, Si2H6 and GeH4) missed its marks, as only 5 gave a saddle in PBE0. With ωB97M-V added for such saddles, 9 of the same cases give one, and ωB97M-V is off by a mean of 10 kJ/mol (6.3%), and most on Si2H6, whose saddle lies under its products. Its changes between like molecules are 83% off, and too few are clear for a verdict.", "notes": ["In enthalpy the saddle lies below the separate products, so parting those takes more than this barrier."], "from_the_separate_reactants_to_the_saddle_without_tunnelling": {"enthalpy_at_298_K_kJ_per_mol": {"ωB97M-V": 327.1, "PBE0-D3(BJ)": 322.9, "r²SCAN-D4": 328.3, "ωB97M(2)": 323.0, "CCSD(T)": 314.9}, "agreement": "The 5 values agree on its sign. They span 13 kJ/mol, or 4% of ωB97M-V's.", "its_parts_kJ_per_mol": {"ωB97M-V electronic energy": 331.8, "spin–orbit shift": -0.4, "PBE0-D3(BJ) zero-point energy": -5.1, "heating to 298 K": 0.8}, "PBE0-D3(BJ)_entropy_at_298_K_J_per_mol_K": 9, "ωB97M-V_Gibbs_energy_at_1_bar_kJ_per_mol": {"298 K": 325, "500 K": 323, "700 K": 323}, "D3(BJ)_dispersion's_part_of_PBE0's_value_kJ_per_mol": 0.3}, "saddle_in_PBE0-D3(BJ)": {"imaginary_wavenumber_cm⁻¹": 442, "breaking": [{"bond": "W–H", "length_Å": 2.094, "order": 0.33}, {"bond": "W–F", "length_Å": 2.134, "order": 0.35}], "forming": [{"bond": "F–H", "length_Å": 1.03, "order": 0.49}], "moving_hydrogen's_intrinsic_charge_e": 0.37, "centre's_intrinsic_charge_e": 1.16, "atoms_Å": "W 0.000 0.000 0.000; O -0.934 0.266 -1.377; O -0.519 1.068 1.196; H 2.067 0.000 -0.334; F 1.904 -0.964 -0.008"}}, "rates": {"method": "Transition-state theory for this one path, with no tunnelling or recrossing. It's capped where the step or its reverse would outrun the collisions of hard spheres 5 Å across. It's the forward rate alone, in the high-pressure limit, so a small molecule at a reactor's pressure can be far slower, and a surface far faster. The rates aren't checked against measurements, and an error of 10 kJ/mol changes one 8-fold at 300 °C. The methods share their entropies, whose error can be tenfold too, and isn't in the spread.", "200 °C": {"log10_of_the_rate_per_s": {"ωB97M-V": -24.2, "PBE0-D3(BJ)": -24.1, "r²SCAN-D4": -25.9, "ωB97M(2)": -23.9, "CCSD(T)": -21.8}, "spread_across_methods_in_powers_of_ten": 4.1, "in_ωB97M-V": {"set_by": "the products' parting", "ΔH_kJ_per_mol": 375, "log10_of_the_prefactor_of_exp(−ΔH/RT)_per_s": 17.1}}, "300 °C": {"log10_of_the_rate_per_s": {"ωB97M-V": -17.1, "PBE0-D3(BJ)": -17.0, "r²SCAN-D4": -18.4, "ωB97M(2)": -16.8, "CCSD(T)": -15.3}, "spread_across_methods_in_powers_of_ten": 3.2, "in_ωB97M-V": {"set_by": "the products' parting", "ΔH_kJ_per_mol": 374, "log10_of_the_prefactor_of_exp(−ΔH/RT)_per_s": 17.0}}, "400 °C": {"log10_of_the_rate_per_s": {"ωB97M-V": -12.0, "PBE0-D3(BJ)": -11.9, "r²SCAN-D4": -13.2, "ωB97M(2)": -11.8, "CCSD(T)": -11.0}, "spread_across_methods_in_powers_of_ten": 2.3, "in_ωB97M-V": {"set_by": "the products' parting", "ΔH_kJ_per_mol": 373, "log10_of_the_prefactor_of_exp(−ΔH/RT)_per_s": 16.9}}}, "species": [{"species": "WO2HF", "name": "fluorohydridodioxotungsten", "formula": "HFO2W", "spin": "singlet", "starts_relaxed": {"by the learned potential": 16, "by DFT, until clearly higher": 3}, "in_PBE0-D3(BJ)": {"bonds_to_the_centre": [{"ligand": "O", "count": 2, "distances_Å": {"W–O": 1.687}, "bond_order": 1.88, "relaxed_force_constant_N_per_m": 946, "ligand's_intrinsic_charge_e": -0.55}, {"ligand": "H", "count": 1, "distances_Å": {"W–H": 1.71}, "bond_order": 0.81, "relaxed_force_constant_N_per_m": 244, "ligand's_intrinsic_charge_e": -0.22}, {"ligand": "F", "count": 1, "distances_Å": {"W–F": 1.848}, "bond_order": 0.72, "relaxed_force_constant_N_per_m": 489, "ligand's_intrinsic_charge_e": -0.48}], "angles_degrees": {"F–W–H": [113], "F–W–O": [114], "H–W–O": [103], "O–W–O": [108]}, "centre's_charge_e": {"intrinsic": 1.81, "Bader": 2.73}, "dipole_moment_D": 2.04, "highest_filled_level_eV": -9.7, "orbital_gap_eV": 6.64, "zero_point_energy_kJ_per_mol": 42.0, "entropy_at_298_K_J_per_mol_K": 309, "strongest_harmonic_infrared_bands_[cm⁻¹,km/mol]": [[210, 18], [732, 114], [1034, 200], [1084, 60], [2056, 59]], "atoms_Å": "W 0.000 0.000 0.000; O -1.114 0.070 -1.265; O -0.639 0.847 1.312; H 1.253 1.031 -0.541; F 0.593 -1.703 0.404"}}, {"species": "WO2", "name": "tungsten dioxide", "formula": "O2W", "spin": "singlet", "⟨S²⟩_in_ωB97M-V": 0.443, "spins_tried": ["singlet", "triplet"], "electronic_energies_of_other_low_spins_over_this_one_kJ_per_mol": {"triplet": {"ωB97M-V": 20.7, "PBE0-D3(BJ)": 12.4, "r²SCAN-D4": 12.0, "ωB97M(2)": 24.9}}, "starts_relaxed": {"by the learned potential": 18, "by DFT, until clearly higher": 6}, "in_PBE0-D3(BJ)": {"bonds_to_the_centre": [{"ligand": "O", "count": 2, "distances_Å": {"W–O": 1.678}, "bond_order": 2.07, "relaxed_force_constant_N_per_m": 946, "ligand's_intrinsic_charge_e": -0.52}], "angles_degrees": {"O–W–O": [107]}, "centre's_charge_e": {"intrinsic": 1.04, "Bader": 1.71}, "centre's_intrinsic_spin_population": 0.0, "dipole_moment_D": 3.6, "highest_filled_level_eV": -6.95, "orbital_gap_eV": 3.68, "zero_point_energy_kJ_per_mol": 14.7, "entropy_at_298_K_J_per_mol_K": 273, "strongest_harmonic_infrared_bands_[cm⁻¹,km/mol]": [[346, 1], [1029, 169], [1082, 70]], "atoms_Å": "W 0.000 0.000 0.000; O 1.501 0.748 0.060; O -1.001 0.999 -0.902"}}, {"species": "HF", "name": "hydrogen fluoride", "formula": "HF", "smiles": "F", "spin": "singlet"}], "notes_on_the_results": {"doubts": ["In ωB97M-V, WO2 is a mixture of spins (⟨S²⟩ is 0.44, against 0.00 for a pure singlet), and its energy isn't corrected for that.", "The DFT code warned of the saddle in ωB97M-V (changed spin), so that method's value is less sure.", "The DFT code warned of the saddle in ωB97M(2) (changed spin), so that method's value is less sure.", "The DFT code warned of the saddle in r²SCAN-D4 (changed spin), so that method's value is less sure."]}, "run_times": ["search over shapes, conformers and spins, with the learned potential OrbMol-v2, 3 runs (2 to 5 atoms): 10 to 14 s each on 4 vCPUs (AMD EPYC).", "PBE0-D3(BJ) relaxations and vibrations, in the DFT code, 3 runs (2 to 5 atoms): 4 to 537 s each on 4 vCPUs (AMD EPYC).", "single points in four functionals, with PBE0's charges and bond orders, in the DFT code, 5 runs (2 to 5 atoms): 9 to 87 s each on 4 vCPUs (AMD EPYC).", "PBE0 single points without and with spin–orbit coupling, in the DFT code, 4 runs (2 to 5 atoms): 3 to 26 s each on 4 vCPUs (AMD EPYC).", "CCSD(T) in a triple-zeta basis, and MP2 in a quadruple-zeta one, in the DFT code, 3 runs (3 to 5 atoms): 7 to 28 s each on 8 vCPUs (AMD EPYC).", "CCSD(T) in a triple-zeta basis, and MP2 in a quadruple-zeta one, in the DFT code (2 atoms): 3 s on 4 vCPUs (AMD EPYC).", "search for the saddle point, with the learned potential OrbMol-v2 (5 atoms): 30 s on 4 vCPUs (AMD EPYC).", "PBE0-D3(BJ) saddle search and vibrations, in the DFT code (5 atoms): 537 s on 4 vCPUs (AMD EPYC)."]}